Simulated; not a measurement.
{"formula": "Ca3PdAu", "space_group": "P2_1/c", "property": "electric field gradients and quadrupole couplings", "method": {"name": "r²SCAN", "program": "our DFT code", "known_error": "These runs use's own PAW data, which differ from the ground state's."}, "notes": ["The gradients are for atoms at rest. Vzz is the tensor's principal value of largest size. A coupling is the size of eQVzz/h, for the isotope's tabulated quadrupole moment Q (Stone, IAEA, INDC(NDS)-0833, 2021). A site's number counts its element's sites in the structure's order.", "Spin–orbit coupling is left out, which can move the gradients at and beside Au. In our tests it moved some heavy elements' by next to nothing, and Bi's in Bi₂Se₃ by over half."], "caution": "Some of these results are doubtful; see the notes after them.", "values": {"sites": {"Ca1": {"Vzz_1e21_V_per_m2": 1.9, "asymmetry": 0.29, "isotope": "43Ca", "quadrupole_coupling_size_MHz": 1.88, "highest_NQR_line_MHz": 0.399}, "Ca2": {"Vzz_1e21_V_per_m2": 1.87, "asymmetry": 0.76, "isotope": "43Ca", "quadrupole_coupling_size_MHz": 1.85, "highest_NQR_line_MHz": 0.371}, "Ca3": {"Vzz_1e21_V_per_m2": 0.96, "asymmetry": 0.73, "isotope": "43Ca", "quadrupole_coupling_size_MHz": 0.945, "highest_NQR_line_MHz": 0.191}, "Pd": {"Vzz_1e21_V_per_m2": 5.53, "asymmetry": 0.92, "isotope": "105Pd", "quadrupole_coupling_size_MHz": 88.3, "highest_NQR_line_MHz": 23.7}, "Au": {"Vzz_1e21_V_per_m2": -11.0, "asymmetry": 0.3, "Vzz_axis": "at 56° to its shortest bond (to Ca)", "isotope": "197Au", "quadrupole_coupling_size_MHz": 145, "highest_NQR_line_MHz": 73.7}}}, "structure": {"cell": {"a": 8.949, "b": 7.593, "c": 8.284, "beta": 103.78}, "sites": [["Ca", "4e", 0.0538, 0.0033, 0.2122], ["Ca", "4e", 0.2803, 0.6464, 0.0995], ["Ca", "4e", 0.3561, 0.1903, 0.9788], ["Pd", "4e", 0.06, 0.1736, 0.524], ["Au", "4e", 0.4163, 0.5431, 0.8]], "relaxed_in": "r²SCAN", "starting_structure": "a calculated one from the Alexandria database"}, "ground_state": {"method": "r²SCAN", "program": "our DFT code", "energy_above_hull_meV_per_atom": 29, "magnetic_order": "none"}, "notes_on_the_results": {"notes": ["By Löwdin's projections in our DFT code, Au's d orbitals hold 9.71 electrons, and dxy + dx²−y² − (dxz + dyz)/2 − dz² is 0.00, with z along the axis of Vzz. These counts move charge from anions to cations, so they compare only between sites with like neighbours, and to about 0.03 electron. A positive imbalance makes Vzz more positive, but uneven p orbitals, which aren't counted, often outweigh it.", "The gradient at Pd is what is left of large parts that cancel. In our repeats of gradients over 0.3 × 10²¹ V/m² that passed our other checks, our DFT code's and VASP's sizes differed by over a quarter at 3 of 36 sites of Pd.", "The gradient at Au is less sure than the known error says. Those of linear gold(I) were 11 to 38% too small, and those of square-planar gold(III) up to 1.9 mm/s off, most of all where the measured one is near zero.", "At Ca1, Ca2, Ca3 and Pd, a coarser mesh of k-points may change the gradient by up to a quarter, or by 0.04 × 10²¹ V/m² where it is small.", "Where the asymmetry is near 1, Vzz's sign and axis say little."]}, "run_times": {"this_property": ["Our DFT code, r²SCAN single point with electric field gradients (20 atoms, 336 k-points): 2.0 min on 16 vCPUs (Intel Xeon).", "Our DFT code, r²SCAN single point with electric field gradients on a coarser k-mesh as a check (20 atoms, 168 k-points): 3.4 min on 4 vCPUs (Intel Xeon).", "Our DFT code, r²SCAN single point (20 atoms, 168 k-points): 39 s on 16 vCPUs (AMD EPYC).", "Together these used 56 vCPU-minutes."]}}